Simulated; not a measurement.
{"film": "amorphous sp²-bonded BN", "guest": "Mn", "method": "Plane-wave PAW DFT in our DFT code, at Γ, in fixed periodic cells with one added atom of the guest. Many starts were proposed by a learned potential, and r²SCAN found every structure here, with a cutoff of 330 eV, coarse grids and a held total spin. Energies are single points at those structures, with a free spin and the program's search for lower electronic states, in r²SCAN, r²SCAN+rVV10 and PBEsol at 570 eV, and in HSE06 and DD-PBE0 at 510 eV. (The cutoffs are smooth, and the program's warnings quote their upper ends, 10% higher.) Another method may prefer another site, spin or path than r²SCAN's. DD-PBE0 is PBE0 with 1/ε∞ of exact exchange, here 0.27. A full shell with a wide gap was tested for a magnetic state only in r²SCAN. There is no spin–orbit coupling, and no thermal or zero-point term. A cell's highest filled and lowest empty Kohn–Sham levels are given where they lie at the guest, shifted for its images, which can put them outside the gap.", "cells": "The film is modelled by 5 periodic cells, with no surface, which were chosen from 12 for a low energy and a wide gap. Each was built from chosen groups, with no dangling bond, by Wooten, Winer and Weaire's bond switching on our own rough springs, at a chosen 2.1 g/cm³, so its chemistry is assumed, and a deposited film has more defects. The learned potential PET-MAD-S 1.6 then relaxed each, with or without a brief anneal, and kept whichever of 20 or more local disturbances lowered it, and r²SCAN+rVV10 relaxed it to zero stress. This record uses 3 of them.", "check_against_measurements": "We found no measured energy of solution or charge level to check these against. Ten ions' bonds in silica, two silicate glasses and As₂Se₃ were a mean of 3.7% from those in X-ray absorption, and mostly too long, which missed our mark of 3%. The measured ions have compensating charges nearby, which these lack, and six are in a glass of another composition.", "known_errors": "Cells scatter by a median 0.14 eV, and in 10 trials another seed's first search moved the stablest energy by a mean of 0.15 eV (each about 6% of a typical one), and at worst by 0.65 eV. In cells four times as large, 9 energies at charge +1 moved by a mean of 0.02 eV (about 1%), 16 at +2 by 0.10 eV (2%), and 10 at higher charges by 0.25 eV (5%), and at worst by 0.53 eV. About a tenth of charged sites have a potential that is centred away from the guest, and can be further off. VASP's r²SCAN, at the same structures, differed from 21 energies of solution by a mean of 0.04 eV (1.5%). A search twice as hard found a site over 0.1 eV lower for 16 of 81 charges, and ended that much higher for 3. Real films have rarer and deeper sites, and other defects, than a few small cells do, and their density may differ.", "film_alone": {"atoms_in_a_cell": {"B": 66, "N": 66}, "density_g_per_cm3": 2.14, "r²SCAN_permittivity_at_Γ_as_a_median_of_three_cells": {"static": 5.74, "optical": 3.69}, "gap_at_Γ_eV": {"r²SCAN": 2.53, "r²SCAN+rVV10": 2.5, "PBEsol": 1.99, "HSE06": 3.39, "DD-PBE0": 4.33}, "flaws_summed_over_these_cells": {"B with 4 bonds": 2}}, "definitions": "An energy of solution is that of moving one atom from its own crystal (Mn started in its antiferromagnetic tetragonal (γ) form, which in r²SCAN and r²SCAN+rVV10 slides to bcc, relaxed in each semilocal method on a dense mesh), or from the vacuum, to the lowest site found in a cell. Any electrons go to or from the middle of that method's gap. A real contact sets another Fermi level, and each eV higher adds the charge × 1 eV, so a negative energy needn't mean that the metal dissolves. A charge is the whole cell's, and needn't be the guest's oxidation state. Its images are corrected by Kumagai and Oba's scheme. Charges from 0 to +3 were tried. A learned potential relaxed over 100 starts in a cell, in its voids and its bonds, and at each charge r²SCAN relaxed the lowest few and some others. In cell 2 r²SCAN also started from low sites found there for Mg, Al and Li. In cell 1 r²SCAN also started from low sites found there for Mg. The guest replaces no atom, so a slow reaction with the film could end lower. A charge has values only if r²SCAN leaves no loose electron, hole or spin in the film in at least half of the cells, though the film's own bonds may take up or give a pair of electrons. A level under 0 or over the gap lies in a band. Two of the film's atoms count as bonded up to 0.33 Å over their covalent radii's sum, unless both are Si, Ge, B or P and they share two or more N, O or C neighbours. A bond is listed as broken or made only if their distance also changes by over 0.5 Å, and a metal's contacts with metals, Si or Ge aren't listed.", "stablest_charge_at_mid-gap": {"r²SCAN": "0", "r²SCAN+rVV10": "0", "PBEsol": "0", "HSE06": "0", "DD-PBE0": "0"}, "its_mean_energy_of_solution_eV": {"from_its_crystal": {"r²SCAN": 0.29, "r²SCAN+rVV10": 0.19, "PBEsol": 0.89}, "from_the_free_atom": {"r²SCAN": -2.94, "r²SCAN+rVV10": -3.27, "PBEsol": -3.66, "HSE06": -2.42, "DD-PBE0": -2.4}}, "references'_moments_μB": {"the_free_atom": 5.0, "an_atom_of_its_crystal": {"r²SCAN": 3.7, "r²SCAN+rVV10": 3.7, "PBEsol": 0.9}}, "mean_charge_levels_over_the_valence_edge_eV": {"r²SCAN": {"+2/0": 0.88}, "r²SCAN+rVV10": {"+2/0": 0.86}, "PBEsol": {"+2/+1": 0.51, "+1/0": 0.56}, "HSE06": {"+2/0": 1.61}, "DD-PBE0": {"+2/0": 2.12}}, "methods_agree_on": {"the_stablest_charge": true, "the_sign_from_its_crystal": true, "the_sign_from_the_free_atom": true}, "by_charge": {"0": {"mean_from_its_crystal_eV": {"r²SCAN": 0.29, "r²SCAN+rVV10": 0.19, "PBEsol": 0.89}, "mean_from_the_free_atom_eV": {"r²SCAN": -2.94, "r²SCAN+rVV10": -3.27, "PBEsol": -3.66, "HSE06": -2.42, "DD-PBE0": -2.4}, "r²SCAN_lowest_sites": {"cell 1": {"from_its_crystal_eV": -0.07, "film's_bonds_changed": {"broken": {"B–N": 1}, "made": {"B–N": 2}}, "neighbours_Å": "N 2.15, B 2.16, N 2.17", "guest's_Bader_charge_e": 0.96, "cell's_moment_μB": 5.0, "guest's_Hirshfeld_moment_μB": 4.62, "highest_filled_level": {"over_the_film's_valence_edge_eV": 0.61, "share_on_the_guest": 0.4}}, "cell 2": {"from_its_crystal_eV": -0.06, "film's_bonds_changed": {"broken": {"B–N": 3}, "made": {"B–B": 1, "B–N": 4}}, "neighbours_Å": "N 2.11, N 2.21, N 2.29, N 2.31", "guest's_Bader_charge_e": 1.37, "cell's_moment_μB": 5.0, "guest's_Hirshfeld_moment_μB": 4.52, "lowest_empty_level": {"over_the_film's_valence_edge_eV": 2.22, "share_on_the_guest": 0.48}, "atoms_within_3.6_Å_of_the_guest_xyz": "N -2.10 0.01 0.18; N 0.77 -1.19 1.69; N -0.79 -1.47 -1.56; N -0.90 2.06 -0.53; B -2.22 1.34 -0.49; B -2.26 -0.98 -1.03; B -0.04 -2.52 -0.87; B -0.25 2.73 0.68; B 2.60 0.35 -1.45; B -0.03 -0.88 2.87; B -2.55 0.05 1.62; N 2.75 1.26 -0.32; N -0.30 -3.05 0.48; B -0.25 -1.13 -2.95; B 1.95 2.44 -0.56; B 2.23 -1.28 1.92; B 0.45 -2.74 1.62; N 2.78 -1.06 -1.36; N -1.51 -0.76 2.82; N 1.15 3.05 0.51; B 1.82 -1.83 -2.10; N -2.24 1.41 2.34; N 2.14 0.82 -2.69; N 1.17 -2.99 -1.49"}, "cell 3": {"film's_bonds_changed": {"broken": {"B–N": 6}, "made": {"B–N": 7}}, "neighbours_Å": "N 2.07, B 2.11, N 2.11, N 2.12, N 2.13, B 2.14", "guest's_Bader_charge_e": 1.06, "cell's_moment_μB": 3.0, "guest's_Hirshfeld_moment_μB": 3.31, "highest_filled_level": {"over_the_film's_valence_edge_eV": 1.3, "share_on_the_guest": 0.38}, "atoms_within_3.6_Å_of_the_guest_xyz": "N 1.84 0.19 0.93; B 0.07 2.07 -0.43; N 0.32 -0.79 -1.94; N -1.45 -1.36 0.74; N -1.33 1.65 -0.25; B 1.14 -0.95 1.54; B -2.04 0.92 -1.26; B -0.53 -2.49 0.37; N 0.03 -0.52 2.53; B -1.24 -1.07 2.19; B -0.66 -1.73 -2.14; B 1.66 -1.23 -1.94; N 0.63 2.15 -1.77; B 2.93 -0.43 0.19; B -2.81 -1.04 0.23; N 2.81 -0.55 -1.25; B 2.25 1.21 1.86; N -3.08 -0.06 -0.75; N -0.77 -2.88 -1.09; B -0.29 1.76 -2.80; N -1.67 1.18 -2.64; N 0.43 3.33 0.35; N 1.99 -2.06 2.03"}}}, "+1": {"mean_from_its_crystal_eV": {"r²SCAN": 0.72, "r²SCAN+rVV10": 0.62, "PBEsol": 1.32}, "mean_from_the_free_atom_eV": {"r²SCAN": -2.5, "r²SCAN+rVV10": -2.84, "PBEsol": -3.23, "HSE06": -2.13, "DD-PBE0": -2.14}, "r²SCAN_lowest_sites": {"cell 1": {"charge_correction_in_that_eV": 0.34, "film's_bonds_changed": {"broken": {"B–N": 2}, "made": {"B–N": 2}}, "neighbours_Å": "N 1.96, N 2.15, B 2.37, N 2.38, N 2.40", "guest's_Bader_charge_e": 1.16, "cell's_moment_μB": 4.0, "guest's_Hirshfeld_moment_μB": 3.96, "highest_filled_level": {"over_the_film's_valence_edge_eV": 0.01, "share_on_the_guest": 0.3}}, "cell 2": {"from_its_crystal_eV": 0.63, "charge_correction_in_that_eV": 0.33, "film's_bonds_changed": {"broken": {"B–N": 3}, "made": {"B–N": 4}}, "neighbours_Å": "N 2.16, N 2.19, N 2.29, N 2.35", "guest's_Bader_charge_e": 1.38, "cell's_moment_μB": 4.0, "guest's_Hirshfeld_moment_μB": 4.53, "atoms_within_3.6_Å_of_the_guest_xyz": "N -2.15 -0.04 0.15; N 0.73 -1.22 1.67; N -0.94 2.02 -0.52; N -0.87 -1.51 -1.58; B -2.25 1.31 -0.50; B -2.26 -1.11 -0.93; B -0.10 -2.56 -0.89; B -0.28 2.71 0.69; B 2.57 0.32 -1.46; B -0.08 -0.90 2.85; N 2.72 1.22 -0.33; B -2.59 0.01 1.62; N -0.36 -3.07 0.46; B 1.92 2.41 -0.57; B 2.18 -1.32 1.91; B -0.31 -1.16 -2.98; B 0.40 -2.77 1.60; N 1.12 3.01 0.51; N 2.74 -1.10 -1.37; N -1.56 -0.78 2.79; B 1.77 -1.87 -2.11; N -2.27 1.38 2.29; N 2.11 0.79 -2.70; N 1.11 -3.02 -1.51"}, "cell 3": {"from_its_crystal_eV": 0.66, "charge_correction_in_that_eV": 0.31, "film's_bonds_changed": {"broken": {"B–N": 6}, "made": {"B–N": 7}}, "neighbours_Å": "N 2.06, N 2.06, N 2.08, B 2.13, N 2.20, B 2.40", "guest's_Bader_charge_e": 1.19, "cell's_moment_μB": 4.0, "guest's_Hirshfeld_moment_μB": 3.79, "highest_filled_level": {"over_the_film's_valence_edge_eV": -0.03, "share_on_the_guest": 0.29}, "lowest_empty_level": {"over_the_film's_valence_edge_eV": 1.67, "share_on_the_guest": 0.35}, "atoms_within_3.6_Å_of_the_guest_xyz": "N 0.31 -0.74 -1.90; N 1.81 0.33 0.94; N -1.43 -1.32 0.76; B 1.15 -0.83 1.59; N -1.29 1.77 -0.22; B -0.02 2.34 -0.51; N 0.02 -0.40 2.55; B -2.04 1.02 -1.23; B -0.59 -2.49 0.39; B -1.23 -0.99 2.22; B -0.68 -1.68 -2.11; B 1.67 -1.15 -1.93; N 0.66 2.20 -1.74; B 2.92 -0.31 0.20; B -2.80 -0.96 0.26; N 2.80 -0.44 -1.24; N -3.06 0.04 -0.70; N -0.80 -2.85 -1.07; B 2.26 1.32 1.90; B -0.27 1.81 -2.78; N -1.66 1.27 -2.61; N 1.98 -1.94 2.06; N 0.44 3.45 0.36"}}}, "+2": {"mean_from_its_crystal_eV": {"r²SCAN+rVV10": 0.98, "PBEsol": 1.81}, "mean_from_the_free_atom_eV": {"r²SCAN": -2.17, "r²SCAN+rVV10": -2.48, "PBEsol": -2.74, "HSE06": -2.24, "DD-PBE0": -2.3}, "r²SCAN_lowest_sites": {"cell 1": {"charge_correction_in_that_eV": 1.18, "film's_bonds_changed": {"broken": {"B–N": 1}, "made": {"B–N": 2}}, "neighbours_Å": "N 2.08, N 2.12, N 2.19, N 2.40, N 2.51", "guest's_Bader_charge_e": 1.4, "cell's_moment_μB": 5.0, "guest's_Hirshfeld_moment_μB": 4.48, "highest_filled_level": {"over_the_film's_valence_edge_eV": -0.76, "share_on_the_guest": 0.42}, "atoms_within_3.6_Å_of_the_guest_xyz": "N 0.88 0.59 -1.79; N -1.31 -0.49 1.58; N -0.54 2.09 -0.38; N -0.25 -2.38 0.23; B 0.95 -0.78 -2.08; B 0.33 1.84 -1.60; N -2.43 0.38 -0.48; N -0.38 -1.54 -2.12; B -1.10 -2.01 1.34; B -2.59 -0.26 0.81; B -1.99 1.84 -0.48; B -0.59 -2.66 -1.21; B -0.83 -0.59 2.99; B -1.20 -0.89 -3.12; B -0.44 3.48 0.11; N 2.22 -1.38 -2.38; N 3.17 -1.24 1.18"}, "cell 2": {"from_its_crystal_eV": 0.37, "charge_correction_in_that_eV": 1.06, "film's_bonds_changed": {"broken": {"B–N": 2}, "made": {"B–N": 2}}, "neighbours_Å": "N 1.96, N 2.14, N 2.42, N 2.60, B 2.60, N 2.60", "guest's_Bader_charge_e": 1.38, "cell's_moment_μB": 5.0, "guest's_Hirshfeld_moment_μB": 4.51, "highest_filled_level": {"over_the_film's_valence_edge_eV": -1.18, "share_on_the_guest": 0.12}, "lowest_empty_level": {"over_the_film's_valence_edge_eV": 1.35, "share_on_the_guest": 0.64}, "atoms_within_3.6_Å_of_the_guest_xyz": "N -1.65 1.03 -0.24; N 1.47 -0.66 1.40; N 0.03 -1.17 -2.12; N -0.67 -0.12 2.51; B 0.94 -2.04 -1.31; N 0.60 -2.53 0.03; B -2.16 1.18 1.06; B 0.76 -0.30 2.62; B 1.25 -2.20 1.25; B -1.47 2.16 -1.07; B -1.26 -1.77 -1.84; N -0.20 2.88 -1.07; B -0.82 1.36 2.91; B 2.91 -0.73 1.58; N -1.62 2.15 2.07; B 0.43 3.42 0.17; B -0.52 -3.46 -0.13; B 0.55 -0.55 -3.43; N -1.41 -3.05 -1.16; N -2.63 -1.43 -1.94"}, "cell 3": {"charge_correction_in_that_eV": 1.16, "film's_bonds_changed": {"broken": {"B–N": 6}, "made": {"B–N": 7}}, "neighbours_Å": "N 2.04, N 2.08, N 2.11, N 2.13, B 2.31", "guest's_Bader_charge_e": 1.39, "cell's_moment_μB": 5.0, "guest's_Hirshfeld_moment_μB": 4.27, "atoms_within_3.6_Å_of_the_guest_xyz": "N 0.32 -0.95 -1.78; N 1.83 0.10 0.99; N -1.29 1.65 -0.22; N -1.28 -1.51 0.78; B -0.02 2.25 -0.52; B 1.31 -0.95 1.84; B -2.03 0.88 -1.22; N 0.10 -0.61 2.61; N 0.67 2.04 -1.72; B -1.14 -1.21 2.26; B -0.61 -2.77 0.42; B -0.67 -1.88 -2.05; B 1.68 -1.32 -1.90; B -2.69 -1.17 0.28; B 2.94 -0.49 0.21; N -3.00 -0.15 -0.67; N 2.82 -0.58 -1.23; B 2.30 1.14 1.93; B -0.25 1.65 -2.77; N -1.64 1.11 -2.59; N -0.81 -3.09 -1.03; N 0.47 3.31 0.38"}}}}, "charges_with_no_value": {"+3": "In r²SCAN a hole lies in the film, or in a new bond between its anions, in most or all of the cells."}, "doubts": ["Some of these results are doubtful; see the notes after them."], "notes_on_the_results": {"doubts": ["No lower charge than the stablest was tried.", "At charge 0 in cell 1, the guest binds to or undoes a flaw of the cell's own (B with 4 bonds), which may hold some of the charge, and may be rarer in a real film.", "At charge 0 in cell 2, the film ends 2.55 eV lower in r²SCAN once the guest is taken out again, and that gain isn't counted.", "At charge 0 in cell 3, the film ends 4.10 eV lower in r²SCAN once the guest is taken out again, and that gain isn't counted.", "At charge 0, the cells' sites rank quite differently in PBEsol than in r²SCAN, so the mean there is probably too high, and its levels unsure.", "At charge +1 in cell 1, the film ends 0.60 eV lower in r²SCAN once the guest is taken out again, and that gain isn't counted.", "At charge +1 in cell 2, the film ends 2.55 eV lower in r²SCAN once the guest is taken out again, and that gain isn't counted.", "At charge +1 in cell 3, the film ends 4.10 eV lower in r²SCAN once the guest is taken out again, and that gain isn't counted.", "At charge +1, the cells' sites rank quite differently in PBEsol than in r²SCAN, so the mean there is probably too high, and its levels unsure.", "At charge +2 in cell 1, the film ends 0.60 eV lower in r²SCAN once the guest is taken out again, and that gain isn't counted.", "At charge +2 in cell 2, the film ends 1.92 eV lower in r²SCAN once the guest is taken out again, and that gain isn't counted.", "At charge +2 in cell 3, the film ends 4.10 eV lower in r²SCAN once the guest is taken out again, and that gain isn't counted."]}, "run_times": ["the guest's starting places, by geometry alone, 3 runs: 13 to 15 s each on 4 vCPUs (AMD EPYC).", "relaxations with a learned potential, and not DFT, 24 runs (133 atoms): 4 to 34 s each on one shared H100.", "relaxations at each charge, in r²SCAN at the searches' cutoff, in our DFT code, 3 runs (133 atoms): 226 to 287 s each on one H100.", "relaxations at each charge, in r²SCAN at the searches' cutoff, in our DFT code, 9 runs (133 atoms): 321 to 3,226 s each on 4 vCPUs (AMD EPYC 9755).", "single points in r²SCAN, then r²SCAN+rVV10, then PBEsol, with the search for lower states, in our DFT code, 12 runs (132 to 133 atoms): 33 to 298 s each on 8 vCPUs (AMD EPYC, AMD EPYC 9755).", "single points in HSE06, then DD-PBE0, with the search for lower states, in our DFT code, 3 runs (132 atoms): 12 to 15 s each on one H200.", "relaxations of the film with the guest taken out, in r²SCAN at the searches' cutoff, in our DFT code, 11 runs (132 atoms): 59 to 408 s each on 4 vCPUs (AMD EPYC, AMD EPYC 9755, Intel Xeon).", "single points in r²SCAN, with the search for lower states, in our DFT code, 11 runs (132 atoms): 40 to 135 s each on 8 vCPUs (AMD EPYC, AMD EPYC 9755).", "single points in HSE06, then DD-PBE0, with the search for lower states, in our DFT code, 9 runs (133 atoms): 24 to 41 s each on one H100.", "the free atom in r²SCAN, in our DFT code (1 atoms): 28 s on 8 vCPUs (AMD EPYC).", "the free atom in r²SCAN+rVV10, in our DFT code (1 atoms): 37 s on 8 vCPUs (AMD EPYC).", "the free atom in PBEsol, in our DFT code (1 atoms): 21 s on 8 vCPUs (AMD EPYC).", "the free atom in HSE06, in our DFT code (1 atoms): 31 s on 8 vCPUs (AMD EPYC).", "the free atom in DD-PBE0, in our DFT code (1 atoms): 84 s on 8 vCPUs (Intel Xeon Platinum 8259CL).", "the guest's own crystal, relaxed in r²SCAN, in our DFT code (2 atoms): 22 s on 8 vCPUs (AMD EPYC).", "the guest's own crystal, relaxed in r²SCAN+rVV10, in our DFT code (2 atoms): 30 s on 8 vCPUs (AMD EPYC).", "the guest's own crystal, relaxed in PBEsol, in our DFT code (2 atoms): 14 s on 8 vCPUs (AMD EPYC)."]}